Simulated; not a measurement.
{"formula": "Ag3SbF12", "space_group": "P-1", "property": "surface energy and band edges", "of": {"face": "(1 1 0)", "termination": "F, with F at 0.21 Å and 2 F at 1.10 Å beneath it as cut"}, "method": {"name": "r²SCAN on a slab, with HSE06 for the band edges that are marked so", "program": "dft", "known_error": "Magnets with a gap are untested, and on ten faces of other crystals ionisation energies were on average 0.8 eV too low in r²SCAN and 0.4 eV off in HSE06, and up to 1.7 and 1.1 too low."}, "notes": ["The slab was started in the crystal's magnetic order, and no other was tried at the face.", "The moments are sizes, for each element's outermost atoms, however deep those lie. Each is within a sphere whose radius is about 0.4 of its atom's shortest bond, so a change in that bond at the face changes the value by that alone.", "The cut breaks 6.7 Ag–F (2.30 to 2.42 Å) bonds per nm², for the two new faces together.", "The slab's atoms weren't shaken in DFT, so any distortion that orders the orbitals at the face may have been missed. In our tests with a U on six faces whose ions have a choice of orbitals, shaking lowered two surface energies, by 12 and 23%.", "The slab is bare and stoichiometric. A learned potential (PET-OMat) chose its cut and starting positions, from which r²SCAN relaxed it, with its middle held. A reconstruction may have been missed.", "The values leave out spin–orbit coupling.", "The remaining notes are on the crystal's structure and ground state.", "r²SCAN can choose the wrong magnetic order, or give one to a crystal that really has none."], "caution": "Some of these results are doubtful; see the notes after them.", "structure": {"cell": {"a": 5.321, "b": 5.751, "c": 7.857, "alpha": 80.23, "beta": 84.71, "gamma": 87.17}, "sites": [["Ag", "1a", 0, 0, 0], ["Ag", "1b", 0, 0, 0.5], ["Ag", "1e", 0.5, 0.5, 0], ["Sb", "1h", 0.5, 0.5, 0.5], ["F", "2i", 0.1045, 0.0048, 0.7432], ["F", "2i", 0.186, 0.6654, 0.0718], ["F", "2i", 0.2332, 0.3583, 0.414], ["F", "2i", 0.336, 0.2019, 0.0571], ["F", "2i", 0.2991, 0.5129, 0.708], ["F", "2i", 0.3686, 0.8062, 0.4087]], "relaxed_in": "r²SCAN", "starting_structure": "a guess, made by putting other elements into another crystal's structure, and relaxing or resizing it with learned potentials", "slab": {"atoms": 80, "thickness_A": 19.7, "surface_cell": {"a": 7.64, "b": 7.86, "gamma": 86.4}}}, "values": {"surface_energy_J_per_m2": 0.2, "ionisation_energy_eV": 8.35, "electron_affinity_eV": 8.13, "ionisation_energy_hse06_eV": 9.19, "electron_affinity_hse06_eV": 7.61, "gap_at_face_eV": 0.22, "tensile_surface_stress_averaged_over_directions_N_per_m": 0.2, "outer_atoms_move_out_from_slab_middle_A": {"F": -0.06}, "moment_within_spheres_of_topmost_atoms_μB": {"Ag": {"least": 0.01, "greatest": 0.39}}, "their_moment_within_spheres_in_the_crystal_μB": {"Ag": {"least": 0, "greatest": 0.41}}}, "ground_state": {"method": "r²SCAN", "program": "dft", "energy_above_hull_meV_per_atom": 2, "magnetic_order": "ferrimagnetic"}, "notes_on_the_results": {"notes": ["The final run, on a finer mesh than the relaxation's, leaves forces of up to 0.10 eV/Å, so the moves are rough.", "The remaining notes are on the crystal's structure and ground state.", "Its opposed Ag moments are equal, as in an antiferromagnet, and it counts as ferrimagnetic only because no symmetry relates their sites.", "Without a U, the gap in r²SCAN of a compound with moments on an open d shell can be several times too narrow."]}, "run_times": {"this_property": ["The learned potential PET-OMat, first guess at the structure, which DFT may not use (16 atoms): 16 s on 4 vCPUs (AMD EPYC).", "The learned potential PET-OMat, screening and relaxations of candidate slabs, 4 runs: from 3.8 min (at most 96 atoms, 1 face) to 8.9 min (at most 96 atoms, 14 faces) on 16 vCPUs, summing to 23 min.", "r²SCAN relaxation in a fixed cell, 13 runs (spin-polarised, cell with vacuum): from 63 s (48 atoms, 9 k-points, 6 steps) to 16 min (96 atoms, 28 k-points, 9 steps) on 16 vCPUs (AMD EPYC), summing to 54 min.", "r²SCAN single point, 22 runs (spin-polarised): from 17 s (16 atoms, 150 k-points) to 18 min (96 atoms, 55 k-points, cell with vacuum) on 16 vCPUs (AMD EPYC), summing to 87 min.", "r²SCAN single point with band energies, 3 runs (spin-polarised): from 14 s (16 atoms, 80 k-points, bands at 1 k-point) to 3.5 min (80 atoms, 16 k-points, bands at 20 k-points, cell with vacuum) on 16 vCPUs (AMD EPYC), summing to 7.0 min.", "r²SCAN single point with band energies (16 atoms, 32 k-points, bands at 1 k-point, spin-polarised): 19 s on 4 vCPUs (AMD EPYC).", "HSE06 single point with band energies (16 atoms, 32 k-points, bands at 5 k-points, spin-polarised): 58 s on 16 vCPUs (AMD EPYC).", "HSE06 single point, 4 runs (spin-polarised, cell with vacuum): from 3.7 min (48 atoms, 9 k-points) to 14 min (64 atoms, 8 k-points) on 16 vCPUs (AMD EPYC), summing to 27 min.", "Together these used 53 vCPU-hours.", "These runs were for 4 cuts of its faces together."]}}